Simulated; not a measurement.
{"formula": "MnTe6O13", "space_group": "R-3", "property": "electric field gradients and quadrupole couplings", "method": {"name": "r²SCAN+U (U = 1.7 eV on Mn)", "program": "dft", "known_error": "In our tests on 74 crystals, none a known magnet or with a U, 83 quadrupole couplings lay typically 10% from the measured ones, but small ones can be far off, and in four salts with nearly degenerate d orbitals Fe's Mössbauer splittings were mostly 1.6 to 3 times too large."}, "notes": ["The gradients are for atoms at rest. Vzz is the tensor's principal value of largest size. A coupling is the size of eQVzz/h, for the isotope's tabulated quadrupole moment Q (Stone, IAEA, INDC(NDS)-0833, 2021). A site's number counts its element's sites in the structure's order.", "Spin–orbit coupling is left out, which can move the gradients at and beside Te. In our tests it moved some heavy elements' by next to nothing, and Bi's in Bi₂Se₃ by over half.", "The gradients are those of the magnetic state, whose order, uneven filling of the orbitals or slight distortion can give a site a gradient or an asymmetry that the structure's symmetry forbids. Where it makes a site's atoms differ, the largest is given. An NQR line leaves out the hyperfine field of that order, which would split it.", "The remaining notes are on the crystal's structure and ground state.", "In our tests on oxides of divalent Mn or Ni, the gap in r²SCAN with a U was mostly too narrow, by up to 1.8 eV.", "r²SCAN+U can choose the wrong magnetic order, or give one to a crystal that really has none."], "structure": {"cell": {"a": 10.28, "c": 19.419}, "sites": [["Mn", "6c", 0, 0, 0.2435], ["Te", "18f", 0.0604, 0.231, 0.9083], ["Te", "18f", 0.0839, 0.2372, 0.4032], ["O", "6c", 0, 0, 0.4098], ["O", "18f", -0.0006, 0.7481, 0.4461], ["O", "18f", 0.0492, 0.1962, 0.8141], ["O", "18f", 0.0537, 0.1816, 0.0711], ["O", "18f", 0.0884, 0.8819, 0.3077]], "relaxed_in": "r²SCAN+U (U = 1.7 eV on Mn)", "starting_structure": "a measured one from the Crystallography Open Database"}, "values": {"sites": {"Mn": {"Vzz_1e21_V_per_m2": 0.54, "asymmetry": 0.0, "Vzz_axis": "along c", "isotope": "55Mn", "quadrupole_coupling_size_MHz": 4.29, "highest_NQR_line_MHz": 1.29}, "Te1": {"Vzz_1e21_V_per_m2": -56.9, "asymmetry": 0.32}, "Te2": {"Vzz_1e21_V_per_m2": -51.1, "asymmetry": 0.55}, "O1": {"Vzz_1e21_V_per_m2": -10.8, "asymmetry": 0.0, "isotope": "17O", "quadrupole_coupling_size_MHz": 6.69, "highest_NQR_line_MHz": 2.01}, "O2": {"Vzz_1e21_V_per_m2": 12.1, "asymmetry": 0.33, "isotope": "17O", "quadrupole_coupling_size_MHz": 7.51, "highest_NQR_line_MHz": 2.21}, "O3": {"Vzz_1e21_V_per_m2": 11.9, "asymmetry": 0.18, "isotope": "17O", "quadrupole_coupling_size_MHz": 7.36, "highest_NQR_line_MHz": 2.2}, "O4": {"Vzz_1e21_V_per_m2": 12.5, "asymmetry": 0.44, "isotope": "17O", "quadrupole_coupling_size_MHz": 7.75, "highest_NQR_line_MHz": 2.25}, "O5": {"Vzz_1e21_V_per_m2": 9.55, "asymmetry": 0.68, "isotope": "17O", "quadrupole_coupling_size_MHz": 5.91, "highest_NQR_line_MHz": 1.65}}}, "ground_state": {"method": "r²SCAN+U", "program": "dft", "energy_above_hull_meV_per_atom": 0, "magnetic_order": "antiferromagnetic"}, "notes_on_the_results": {"notes": ["By Löwdin's projections, Mn's d orbitals hold 5.20 electrons, and dxy + dx²−y² − (dxz + dyz)/2 − dz² is 0.00, with z along the axis of Vzz. These counts move charge from anions to cations, so they compare only between sites with like neighbours, and to about 0.03 electron. A positive imbalance makes Vzz more positive, but uneven p orbitals, which aren't counted, often outweigh it."]}, "run_times": {"this_property": ["r²SCAN+U single point with electric field gradients (40 atoms, 81 k-points, spin-polarised): 84 s on 16 vCPUs (AMD EPYC).", "r²SCAN+U single point (40 atoms, 81 k-points, spin-polarised): 99 s on 16 vCPUs (AMD EPYC).", "Together these used 49 vCPU-minutes."]}}